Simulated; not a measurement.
{"formula": "C10H24BrN2NaO5", "space_group": "C2", "property": "electric field gradients and quadrupole couplings", "method": {"name": "r²SCAN+rVV10", "program": "dft", "known_error": "In our tests on 74 crystals, 83 quadrupole couplings of various elements lay typically 10% from the measured ones, and within 25% four times in five, though small ones can be far off."}, "notes": ["The gradients are for atoms at rest. Vzz is the tensor's principal value of largest size. A coupling is the size of eQVzz/h, for the isotope's tabulated quadrupole moment Q (Stone, IAEA, INDC(NDS)-0833, 2021). A site's number counts its element's sites in the structure's order.", "Our tests had no ²H, and no ¹⁴N in a molecule. Where water or a CH₃, NH₃ or NH₄ group turns, a measured coupling is an average, and can be far smaller.", "The remaining notes are on the crystal's structure and ground state.", "The gap in r²SCAN+rVV10 is typically 20 to 30% too narrow, by our tests."], "caution": "Some of these results are doubtful; see the notes after them.", "structure": {"cell": {"a": 8.939, "b": 6.441, "c": 12.957, "beta": 104.75}, "sites": [["Na", "2a", 0, 0.0001, 0], ["C", "4c", 0.0826, 0.5277, 0.3559], ["C", "4c", 0.0776, 0.7439, 0.7795], ["C", "4c", 0.115, 0.3606, 0.7835], ["C", "4c", 0.1886, 0.5663, 0.6459], ["C", "4c", 0.226, 0.7986, 0.8641], ["O", "2a", 0, 0.6392, 0], ["O", "4c", 0.1549, 0.1922, 0.1282], ["O", "4c", 0.2119, 0.9559, 0.9181], ["N", "4c", 0.0776, 0.5498, 0.7147], ["H", "4c", -0.0138, 0.7247, 0.8205], ["H", "4c", 0.0339, 0.3483, 0.833], ["H", "4c", 0.0477, 0.871, 0.7219], ["H", "4c", 0.092, 0.5506, 0.0206], ["H", "4c", 0.1025, 0.2277, 0.73], ["H", "4c", 0.0858, 0.3892, 0.4048], ["H", "4c", 0.1092, 0.6662, 0.4054], ["H", "4c", 0.1627, 0.5126, 0.3056], ["H", "4c", 0.1776, 0.4252, 0.5982], ["H", "4c", 0.1572, 0.7022, 0.5948], ["H", "4c", 0.2325, 0.3742, 0.8324], ["H", "4c", 0.1957, 0.0818, 0.3022], ["Br", "2b", 0, 0.046, 0.5]], "relaxed_in": "r²SCAN+rVV10", "starting_structure": "a measured one from the Crystallography Open Database"}, "values": {"sites": {"Na": {"Vzz_1e21_V_per_m2": 0.5, "asymmetry": 0.96, "isotope": "23Na", "quadrupole_coupling_size_MHz": 1.26, "highest_NQR_line_MHz": 0.718}, "C1": {"Vzz_1e21_V_per_m2": 4.07, "asymmetry": 0.13}, "C2": {"Vzz_1e21_V_per_m2": 4.0, "asymmetry": 0.08}, "C3": {"Vzz_1e21_V_per_m2": 4.36, "asymmetry": 0.15}, "C4": {"Vzz_1e21_V_per_m2": 4.24, "asymmetry": 0.05}, "C5": {"Vzz_1e21_V_per_m2": 3.55, "asymmetry": 0.02}, "O1": {"Vzz_1e21_V_per_m2": -13.2, "asymmetry": 0.88, "isotope": "17O", "quadrupole_coupling_size_MHz": 8.2, "highest_NQR_line_MHz": 2.21}, "O2": {"Vzz_1e21_V_per_m2": -13.2, "asymmetry": 0.46, "isotope": "17O", "quadrupole_coupling_size_MHz": 8.16, "highest_NQR_line_MHz": 2.36}, "O3": {"Vzz_1e21_V_per_m2": -11.8, "asymmetry": 0.6, "isotope": "17O", "quadrupole_coupling_size_MHz": 7.33, "highest_NQR_line_MHz": 2.07}, "N": {"Vzz_1e21_V_per_m2": -0.3, "asymmetry": 0.6, "isotope": "14N", "quadrupole_coupling_size_MHz": 0.149, "highest_NQR_line_MHz": 0.134}, "H1": {"Vzz_1e21_V_per_m2": 2.66, "asymmetry": 0.12, "isotope": "2H", "quadrupole_coupling_size_MHz": 0.184, "highest_NQR_line_MHz": 0.143}, "H2": {"Vzz_1e21_V_per_m2": 2.62, "asymmetry": 0.1, "isotope": "2H", "quadrupole_coupling_size_MHz": 0.181, "highest_NQR_line_MHz": 0.14}, "H3": {"Vzz_1e21_V_per_m2": 2.61, "asymmetry": 0.09, "isotope": "2H", "quadrupole_coupling_size_MHz": 0.18, "highest_NQR_line_MHz": 0.139}, "H4": {"Vzz_1e21_V_per_m2": 3.44, "asymmetry": 0.11, "isotope": "2H", "quadrupole_coupling_size_MHz": 0.237, "highest_NQR_line_MHz": 0.184}, "H5": {"Vzz_1e21_V_per_m2": 2.72, "asymmetry": 0.08, "isotope": "2H", "quadrupole_coupling_size_MHz": 0.188, "highest_NQR_line_MHz": 0.145}, "H6": {"Vzz_1e21_V_per_m2": 2.58, "asymmetry": 0.08, "isotope": "2H", "quadrupole_coupling_size_MHz": 0.179, "highest_NQR_line_MHz": 0.137}, "H7": {"Vzz_1e21_V_per_m2": 2.67, "asymmetry": 0.07, "isotope": "2H", "quadrupole_coupling_size_MHz": 0.185, "highest_NQR_line_MHz": 0.142}, "H8": {"Vzz_1e21_V_per_m2": 2.78, "asymmetry": 0.07, "isotope": "2H", "quadrupole_coupling_size_MHz": 0.192, "highest_NQR_line_MHz": 0.148}, "H9": {"Vzz_1e21_V_per_m2": 2.68, "asymmetry": 0.07, "isotope": "2H", "quadrupole_coupling_size_MHz": 0.185, "highest_NQR_line_MHz": 0.142}, "H10": {"Vzz_1e21_V_per_m2": 2.6, "asymmetry": 0.08, "isotope": "2H", "quadrupole_coupling_size_MHz": 0.18, "highest_NQR_line_MHz": 0.138}, "H11": {"Vzz_1e21_V_per_m2": 2.82, "asymmetry": 0.05, "isotope": "2H", "quadrupole_coupling_size_MHz": 0.195, "highest_NQR_line_MHz": 0.149}, "H12": {"Vzz_1e21_V_per_m2": 2.76, "asymmetry": 0.05, "isotope": "2H", "quadrupole_coupling_size_MHz": 0.191, "highest_NQR_line_MHz": 0.145}, "Br": {"Vzz_1e21_V_per_m2": 1.02, "asymmetry": 0.35, "Vzz_axis": "at 63° to the line to its nearest atom, an H", "isotope": "79Br", "quadrupole_coupling_size_MHz": 7.6, "highest_NQR_line_MHz": 3.88}}}, "ground_state": {"method": "r²SCAN+rVV10", "program": "dft", "energy_above_hull_meV_per_atom": 121, "magnetic_order": "none"}, "notes_on_the_results": {"notes": ["By Löwdin's projections, Br's p orbital along the axis of Vzz holds 1.92 electrons, and the two across it 1.92 each on average. These counts move charge from anions to cations, so they compare only between sites with like neighbours, and to about 0.03 electron. In our tests an imbalance of under 0.2 electron followed the gradient poorly.", "Where the asymmetry is near 1, Vzz's sign and axis say little.", "The remaining notes are on the crystal's structure and ground state.", "Its volume ends 6% smaller than in the measured structure from which it began. The calculation leaves out thermal and zero-point expansion."]}, "run_times": {"this_property": ["r²SCAN+rVV10 single point with electric field gradients (43 atoms, 120 k-points): 19 s on 16 vCPUs (AMD EPYC).", "r²SCAN+rVV10 single point (43 atoms, 120 k-points): 27 s on 16 vCPUs (AMD EPYC).", "Together these used 12 vCPU-minutes."]}}